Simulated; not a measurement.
{"series": "the passivants of one O vacancy (at O259, a vacancy of O) in a stack of Hf₀.₅Zr₀.₅O₂/SiO₂ on Si(001), by the passivant", "what_changes": "the passivant", "about": "These values are gathered from the members' own records, and the series may have further members that aren't given here. A pair of members is compared in the methods that have both. The methods disagree on it if two put it in opposite orders, each by more than any stated margin, and it's otherwise too close to tell if one is within that margin. Signs are counted likewise. A percentage is null where the mean size is within the margin. Agreement between methods doesn't show that they're right.", "quantities": [{"quantity": "the binding energy against the free atoms or radicals, in eV, with the Fermi level at mid-gap in Si", "methods_and_checks": ["Plane-wave PAW DFT, with waves that fade out about a cutoff of 510 eV and end at 561, the one k-point (¼, ¼, ¼) and 0.01 eV of Gaussian smearing. The meta-GGA r²SCAN and the screened hybrid HSE06 each relaxed all the atoms, at a fixed lattice. The learned potential PET-MAD proposed the forms. Each defect is in its lowest held charge, and a group such as OH is whole unless a note says otherwise. A layer's band edges are calculated apart, in the same functional on a k-mesh, and lined up by the potential at its inner atoms. They are the bulk material's, and lack a thin layer's confinement, though a monolayer's are those of the lone sheet. A crystal's have r²SCAN's shift from spin–orbit coupling, which nothing else has, and a glass's lie in the tails of its bands. Against 10 measured activation energies of H₂'s reaction with dangling bonds and of the H's loss, with zero-point terms, HSE06 was 0.35 eV off on average (16% of their size). That missed our marks, but beat predicting no change between like cases. The others' mean misses were: HISS 0.36 eV (17%), r²SCAN 0.39 eV (18%). At the Si and Ge of a channel, its barriers counted from H₂ in the gas were on average 0.33 eV too low (21%), and its energies to free an H atom 0.48 eV too high (18%). Some of the measured barriers count from H₂ dissolved in the oxide, which could move that first error by 0.1 eV (6%) either way. Those are all in Si, SiGe, SiC or SiO₂, and no other material's, passivant's or step's energy was checked. r²SCAN's anharmonic X–H stretches were on average 2.6% from 12 measured ones, some of them on free surfaces. That failed our check, as it did no better between like cases than predicting no change. Against 10 measured levels of dangling bonds at Si and SiC under SiO₂, HSE06 was 0.58 eV off on average (28% of the gap). That failed our check, as it did no better between like cases than predicting no change. On Si its +1/0 levels were on average 0.31 eV too low (28%), and its 0/−1 levels 0.13 eV too high (12%). On SiC those of a C adatom over a second-layer C, which may not be the measured centre, were 2.01 eV too high (62%). Against 46 measured levels of main-group defects in bulk crystals, placed in the middle of such stacks' channels, HSE06 gave a value for 43, and was 0.13 eV off on average (7% of the gap). That missed our marks, but beat predicting no change between like cases. Against 24 measured levels of transition metals placed likewise, HSE06 was 0.18 eV off on average (13% of the gap). That passed our check. Against 9 measured levels in insulators, which are less surely assigned, HSE06 gave a value for 7, and was 0.54 eV off on average (8% of the insulator's calculated gap), mostly too low. That missed our marks, but beat predicting no change between like cases. Against 36 measured valence offsets at insulators, HSE06 was 0.73 eV off on average (36% of their size), mostly too low. That missed our marks, but beat predicting no change between like cases. HSE06's isotropic hyperfine couplings were a median of 22% from 9 measured ones. That missed our marks, but beat predicting no change between like cases. For Hf₀.₅Zr₀.₅O₂/SiO₂ on Si(001), the HSE06 barrier for holes from Si into amorphous SiO₂, as a mean over its interfaces, is 0.60 eV (13%) under the median of 4 laboratories' measurements. For Hf₀.₅Zr₀.₅O₂/SiO₂ on Si(001), the HSE06 barrier for electrons from the valence edge of Si into amorphous SiO₂, as a mean over its interfaces, is 0.63 eV (15%) under the median of 2 laboratories' measurements. "], "members": [{"member": "2 H", "note": "At mid-gap HSE06 has the charge +2 when bare, and 0 with the passivant.", "HSE06": 5.12, "HISS": 5.25, "r²SCAN": 5.56}, {"member": "F", "note": "At mid-gap HSE06 has the charge +2 when bare, and +1 with the passivant.", "HSE06": 6.48, "HISS": 6.75, "r²SCAN": 6.85}, {"member": "H", "note": "At mid-gap HSE06 has the charge +2 when bare, and +1 with the passivant. In HSE06's charge +3 the passivant has left the vacancy's neighbours, and bonds only to O164. That charge's energies and levels are those of the open vacancy with the passivant beside it. In HSE06's charge +2 the passivant has left the vacancy's neighbours, and bonds only to O164. That charge's energies and levels are those of the open vacancy with the passivant beside it.", "HSE06": 3.18, "HISS": 3.34, "r²SCAN": 3.37}], "agreement": {"margin": 0.05, "all methods": {"on_each_member's_sign": {"agree": 3, "disagree": 0}, "on_each_pair's_order": {"agree": 3, "disagree": 0}}, "HISS against HSE06": {"on_each_member's_sign": {"agree": 3, "disagree": 0}, "on_each_pair's_order": {"agree": 3, "disagree": 0}, "mean_difference": 0.187, "mean_absolute_difference_as_percent_of_the_mean_size": 3.8, "mean_absolute_difference_in_changes_between_members_as_percent_of_their_mean_size": 4.2}, "r²SCAN against HSE06": {"on_each_member's_sign": {"agree": 3, "disagree": 0}, "on_each_pair's_order": {"agree": 3, "disagree": 0}, "mean_difference": 0.333, "mean_absolute_difference_as_percent_of_the_mean_size": 6.8, "mean_absolute_difference_in_changes_between_members_as_percent_of_their_mean_size": 7.6}}}, {"quantity": "the energy that passivation takes up, in eV, with atoms exchanged with their elements and the Fermi level at mid-gap in Si", "methods_and_checks": ["Plane-wave PAW DFT, with waves that fade out about a cutoff of 510 eV and end at 561, the one k-point (¼, ¼, ¼) and 0.01 eV of Gaussian smearing. The meta-GGA r²SCAN and the screened hybrid HSE06 each relaxed all the atoms, at a fixed lattice. The learned potential PET-MAD proposed the forms. Each defect is in its lowest held charge, and a group such as OH is whole unless a note says otherwise. A layer's band edges are calculated apart, in the same functional on a k-mesh, and lined up by the potential at its inner atoms. They are the bulk material's, and lack a thin layer's confinement, though a monolayer's are those of the lone sheet. A crystal's have r²SCAN's shift from spin–orbit coupling, which nothing else has, and a glass's lie in the tails of its bands. Against 10 measured activation energies of H₂'s reaction with dangling bonds and of the H's loss, with zero-point terms, HSE06 was 0.35 eV off on average (16% of their size). That missed our marks, but beat predicting no change between like cases. The others' mean misses were: HISS 0.36 eV (17%), r²SCAN 0.39 eV (18%). At the Si and Ge of a channel, its barriers counted from H₂ in the gas were on average 0.33 eV too low (21%), and its energies to free an H atom 0.48 eV too high (18%). Some of the measured barriers count from H₂ dissolved in the oxide, which could move that first error by 0.1 eV (6%) either way. Those are all in Si, SiGe, SiC or SiO₂, and no other material's, passivant's or step's energy was checked. r²SCAN's anharmonic X–H stretches were on average 2.6% from 12 measured ones, some of them on free surfaces. That failed our check, as it did no better between like cases than predicting no change. Against 10 measured levels of dangling bonds at Si and SiC under SiO₂, HSE06 was 0.58 eV off on average (28% of the gap). That failed our check, as it did no better between like cases than predicting no change. On Si its +1/0 levels were on average 0.31 eV too low (28%), and its 0/−1 levels 0.13 eV too high (12%). On SiC those of a C adatom over a second-layer C, which may not be the measured centre, were 2.01 eV too high (62%). Against 46 measured levels of main-group defects in bulk crystals, placed in the middle of such stacks' channels, HSE06 gave a value for 43, and was 0.13 eV off on average (7% of the gap). That missed our marks, but beat predicting no change between like cases. Against 24 measured levels of transition metals placed likewise, HSE06 was 0.18 eV off on average (13% of the gap). That passed our check. Against 9 measured levels in insulators, which are less surely assigned, HSE06 gave a value for 7, and was 0.54 eV off on average (8% of the insulator's calculated gap), mostly too low. That missed our marks, but beat predicting no change between like cases. Against 36 measured valence offsets at insulators, HSE06 was 0.73 eV off on average (36% of their size), mostly too low. That missed our marks, but beat predicting no change between like cases. HSE06's isotropic hyperfine couplings were a median of 22% from 9 measured ones. That missed our marks, but beat predicting no change between like cases. For Hf₀.₅Zr₀.₅O₂/SiO₂ on Si(001), the HSE06 barrier for holes from Si into amorphous SiO₂, as a mean over its interfaces, is 0.60 eV (13%) under the median of 4 laboratories' measurements. For Hf₀.₅Zr₀.₅O₂/SiO₂ on Si(001), the HSE06 barrier for electrons from the valence edge of Si into amorphous SiO₂, as a mean over its interfaces, is 0.63 eV (15%) under the median of 2 laboratories' measurements. "], "members": [{"member": "2 H", "note": "At mid-gap HSE06 has the charge +2 when bare, and 0 with the passivant.", "HSE06": -0.59, "HISS": -0.73, "r²SCAN": -0.89}, {"member": "F", "note": "At mid-gap HSE06 has the charge +2 when bare, and +1 with the passivant.", "HSE06": -5.71, "HISS": -6.1, "r²SCAN": -5.99}, {"member": "H", "note": "At mid-gap HSE06 has the charge +2 when bare, and +1 with the passivant. In HSE06's charge +3 the passivant has left the vacancy's neighbours, and bonds only to O164. That charge's energies and levels are those of the open vacancy with the passivant beside it. In HSE06's charge +2 the passivant has left the vacancy's neighbours, and bonds only to O164. That charge's energies and levels are those of the open vacancy with the passivant beside it.", "HSE06": -0.91, "HISS": -1.07, "r²SCAN": -1.03}], "agreement": {"margin": 0.05, "all methods": {"on_each_member's_sign": {"agree": 3, "disagree": 0}, "on_each_pair's_order": {"agree": 3, "disagree": 0}}, "HISS against HSE06": {"on_each_member's_sign": {"agree": 3, "disagree": 0}, "on_each_pair's_order": {"agree": 3, "disagree": 0}, "mean_difference": -0.23, "mean_absolute_difference_as_percent_of_the_mean_size": 9.6, "mean_absolute_difference_in_changes_between_members_as_percent_of_their_mean_size": 4.9}, "r²SCAN against HSE06": {"on_each_member's_sign": {"agree": 3, "disagree": 0}, "on_each_pair's_order": {"agree": 3, "disagree": 0}, "mean_difference": -0.233, "mean_absolute_difference_as_percent_of_the_mean_size": 9.7, "mean_absolute_difference_in_changes_between_members_as_percent_of_their_mean_size": 3.5}}}]}